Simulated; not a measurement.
{"formula": "Sr6SnO8", "space_group": "Fm-3m", "property": "Seebeck coefficient against doping and temperature", "of": {"carriers": "holes"}, "method": {"name": "Boltzmann equation at a constant relaxation time, on HSE06's bands with spin–orbit coupling", "program": "The DFT code and BoltzTraP2 26.3.1", "known_error": "In our only tests with gaps over 1 eV in r²SCAN, on three oxides and TiCoSb, whose gaps reach 2.2 eV, it fell short of all 14 measured coefficients, typically by a third. Our tests had bands that were fitted to HSE06's levels at fewer k-points."}, "notes": ["Each mass is that of one parabolic band with as many holes and the same conductivity or Seebeck coefficient.", "While one sign of carrier conducts, the coefficient depends on how the relaxation time changes with energy, and not on its length. The second set of values has scattering in proportion to the density of states, which in doped crystals missed measurements by more, nearly always falling short, and sometimes had the wrong sign.", "Doping only moves the Fermi level in the static crystal's bands, which is crude at 10²¹ per cm³. Phonon drag and polarons are left out, and whether the crystal can be so doped or so heated isn't calculated.", "The remaining notes are on the crystal's structure and ground state.", "The gap in r²SCAN is typically 20 to 30% too narrow, by our tests."], "caution": "Some of these results are doubtful; see the notes after them.", "structure": {"cell": {"a": 10.135}, "sites": [["Sr", "24d", 0, 0.25, 0.25], ["Sn", "4a", 0, 0, 0], ["O", "8c", 0.25, 0.25, 0.25], ["O", "24e", 0.2105, 0, 0]], "relaxed_in": "r²SCAN", "starting_structure": "a calculated one, made by putting other elements into a structure from the Materials Project or the Crystallography Open Database and relaxing it with the learned potential PET-OMat"}, "values": {"net_doping_per_cm3": [1e+18, 1e+19, 1e+20, 1e+21], "seebeck_coefficient_microvolt_per_K": {"300 K": [716, 517, 319, 129], "600 K": [811, 613, 415, 223], "900 K": [877, 678, 480, 286]}, "seebeck_coefficient_with_scattering_by_density_of_states_microvolt_per_K": {"300 K": [673, 475, 277, 79], "600 K": [754, 555, 357, 160], "900 K": [814, 616, 417, 222]}, "conductivity_over_relaxation_time_1e18_per_ohm_m_s": {"300 K": [0.015, 0.15, 1.5, 13], "600 K": [0.0078, 0.078, 0.77, 6.9], "900 K": [0.0051, 0.051, 0.5, 4.7]}, "fermi_level_below_the_valence_band_top_eV": {"300 K": [-0.16, -0.1, -0.04, 0.04], "600 K": [-0.39, -0.27, -0.15, -0.02], "900 K": [-0.64, -0.46, -0.28, -0.1]}, "conductivity_mass_in_electron_masses": {"300 K": [1.8, 1.8, 1.9, 2.3], "600 K": [3.6, 3.6, 3.7, 4.1], "900 K": [5.6, 5.6, 5.6, 5.9]}, "seebeck_mass_in_electron_masses": {"300 K": [5.6, 5.6, 5.5, 5.0], "600 K": [5.9, 5.9, 5.8, 5.9], "900 K": [6.5, 6.5, 6.5, 6.6]}, "highest_power_factor_over_relaxation_time_1e10_W_per_m_K2_s": {"300 K": 24, "600 K": 34, "900 K": 39}, "doping_at_that_power_factor_per_cm3": {"300 K": 5e+20, "600 K": 1e+21, "900 K": 1e+21}, "seebeck_coefficient_at_that_power_factor_microvolt_per_K": {"300 K": 184, "600 K": 223, "900 K": 286}, "gap_of_these_bands_eV": 3.96}, "ground_state": {"method": "r²SCAN", "program": "dft", "energy_above_hull_meV_per_atom": 31, "magnetic_order": "none"}, "notes_on_the_results": {"notes": ["HSE06's levels were calculated at every k-point. A rough fit to them, from r²SCAN's bands, served only to choose the first of those k-points.", "The bands have a gap of 3.96 eV, against a gap of 2.90 eV in r²SCAN with spin–orbit coupling.", "Within 0.3 eV of their top, the valence bands have maxima at X (3 valleys), at X (3 valleys, 0.02 eV lower), at Γ (one valley, shared by 2 bands, 0.06 eV lower), at a point near k = (0.93, 0.18, 0.18) (3 valleys, 0.13 eV lower) and further off at other points. Here k is in the reciprocal axes of the conventional cell. Valleys with a barrier of under 15 meV between them count as one. Where two bands cross, the interpolation can make the crossing look like a valley.", "The sums count the calculated bands' states within 1.2 eV of the band edges, with BoltzTraP2's limit on the Fermi function's argument (fd._FD_XMAX) set to 60. For the second set, our script finds the mean squared velocity at each energy in bins of 0.005 meV, on up to eight randomly shifted k-meshes.", "BoltzTraP2 interpolated the bands from 56 k-points that symmetry leaves distinct, and misses further points near the edges by about 2 meV. As a check, the sums were repeated with those further points in the interpolation, with other random shifts. That changes the given tables of Seebeck coefficients and conductivities by 5% or less, with a coefficient's size taken as at least 86 μV/K and at most 500.", "The highest power factor is sought among the dopings of 10¹⁷ to 10²¹ per cm³ that give the coefficient the carriers' own sign, and leave the Fermi level within 0.5 eV of the gap. At 600 and 900 K it is still rising at one of those limits."]}, "run_times": {"this_property": ["r²SCAN+SOC single point with band energies, 4 runs (15 atoms, 4×4×4 k-mesh): from 8 s (bands at 3 k-points) to 27 s (bands at 68 k-points) on 16 vCPUs (AMD EPYC), summing to 62 s.", "Gaussian-process model of a hybrid's correction to the bands, 4 runs: 1 to 2 s each on 4 vCPUs (AMD EPYC), summing to 7 s.", "HSE06+SOC single point with band energies, 5 runs (15 atoms, 16 k-points, light settings): from 1.7 min (bands at 12 k-points) to 9.3 min (bands at 80 k-points) on 16 vCPUs, summing to 20 min.", "BoltzTraP2, band interpolation and Boltzmann transport, 2 runs (15 atoms, 18 bands): 24 s (92 irreducible k-points) and 25 s (56 irreducible k-points) on 4 vCPUs (Intel Xeon).", "BoltzTraP2, band interpolation and search for valleys (15 atoms, 18 bands, 56 irreducible k-points): 2 s on 4 vCPUs (Intel Xeon).", "Together these used 5.5 vCPU-hours."]}}